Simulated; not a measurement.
{"formula": "Y5Ru2Ga", "space_group": "I4/mcm", "property": "relaxed structure and formation energy", "method": {"name": "r²SCAN", "program": "dft", "known_error": "On alloys and other crystals with few anions or none in our tests, it missed measured formation enthalpies by 0.05 eV per atom and volumes by 1.5% on average. Its competing phases and elements may have used any of our builds. Put on one zero, their energies agreed within 0.13 meV per atom in nine of ten, but about one magnetic run in fifty ended in another state."}, "notes": ["A learned potential took the relaxation's first steps, and DFT finished it. No distortion of lower symmetry was looked for, except any that an order of spins or orbitals brings, so the crystal may be unstable against one.", "The hull is built from a list of measured and predicted phases of these elements, in the same method. Most of those were relaxed by a learned potential and then loosely by DFT, which in a few left the potential's cell as it was.", "In our tests the cohesive energies of 22 transition metals missed by 0.4 eV per atom on average, and a compound carries its elements' errors in proportion.", "The states at the Fermi level are averaged over about 0.1 eV.", "A label such as Y1 counts that element's sites, in the structure's order.", "The formation energy is relative to hcp Y (ferromagnetic in r²SCAN, unlike the real metal; the moments lower that metal by about 40 meV per Y atom), hcp Ru and α-Ga.", "Our list of phases has no other structure of this formula, so none was compared."], "caution": "Some of these results are doubtful; see the notes after them.", "structure": {"cell": {"a": 7.612, "c": 13.48}, "sites": [["Y", "4c", 0, 0, 0], ["Y", "16l", 0.1644, 0.6644, 0.1369], ["Ru", "8h", 0.3637, 0.8637, 0], ["Ga", "4a", 0, 0, 0.25]], "relaxed_in": "r²SCAN", "before_relaxation": {"source": "a calculated one from the Alexandria database", "space_group": "I4/mcm", "cell": {"a": 7.645, "c": 13.529}, "sites": [["Y", "4c", 0, 0, 0], ["Y", "16l", 0.1642, 0.6642, 0.1373], ["Ru", "8h", 0.3636, 0.8636, 0], ["Ga", "4a", 0, 0, 0.25]]}}, "values": {"formation_energy_eV_per_atom": -0.413, "energy_above_hull_meV_per_atom": 29, "cohesive_energy_eV_per_atom": 4.92, "band_gap_eV": 0.0, "states_at_fermi_level_per_eV_per_atom": 0.69, "unenhanced_sommerfeld_coefficient_mJ_per_K2_per_mol_of_atoms": 1.63, "density_g_per_cm3": 6.09, "volume_Å3_per_atom": 24.41, "magnetic_order": "ferromagnetic", "kind_of_order_is_decided_in_this_method": false, "net_moment_μB_per_formula_unit": 0.29, "dimensions_of_bonding": 3, "is_polar": false, "nearest_neighbours_Å": {"Y–Ru": 2.83, "Y–Ga": 3.23}, "neighbours": {"Y1": "4 Ru at 2.96 Å, 2 Ga at 3.37 Å and 8 Y at 3.39 Å", "Y2": "3 Ru (1 at 2.83 and 2 at 2.95 Å), 2 Ga at 3.23 Å and 5 Y at 3.39 to 3.69 Å", "Ru": "8 Y (2 at 2.83, 4 at 2.95 and 2 at 2.96 Å) and 1 Ru at 2.93 Å", "Ga": "10 Y (8 at 3.23 and 2 at 3.37 Å)"}, "lowest_mixture_of_other_formulas": [{"formula": "Y5Ru2", "space_group": "C2/c", "share_of_atoms": 0.583, "formation_energy_eV_per_atom": -0.323, "structure_is_from": "the Materials Project"}, {"formula": "Y5Ru3Ga2", "space_group": "I2_13", "share_of_atoms": 0.278, "formation_energy_eV_per_atom": -0.531, "structure_is_by_analogy": true}, {"formula": "YGa", "space_group": "Cmcm", "share_of_atoms": 0.139, "formation_energy_eV_per_atom": -0.764, "structure_is_from": "the Materials Project"}], "energy_above_that_mixture_meV_per_atom": 29}, "notes_on_the_results": {"notes": ["Its moments are too faint for the states to be ranked, so the kind of order isn't decided.", "The relaxed crystal is itself among the listed phases, one from Alexandria.", "DFT often gives a metal weak moments that the real one lacks, so this one's may not be real."]}, "run_times": {"relaxation_and_ground_state": ["The learned potential PET-MAD, first guess at the structure, which DFT may not use (16 atoms): 12 s on 4 vCPUs (Intel Xeon).", "r²SCAN single point, 2 runs (16 atoms): 13 s (5×5×5 k-mesh, light settings) and 27 s (3×3×3 k-mesh, spin-polarised) on 4 vCPUs (AMD EPYC).", "r²SCAN single point, 8 runs (16 atoms, spin-polarised): from 9 s to 56 s (both of those: 5×5×5 k-mesh, light settings) on 16 vCPUs (AMD EPYC), summing to 3.0 min.", "r²SCAN relaxation (16 atoms, 5×5×5 k-mesh, spin-polarised, 6 steps): 55 s on 16 vCPUs (AMD EPYC).", "r²SCAN single point with band energies (16 atoms, 245 k-points, bands at 70 k-points, spin-polarised): 48 s on 16 vCPUs (AMD EPYC).", "Together these used 79 vCPU-minutes."]}}